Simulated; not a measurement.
{"formula": "CrNi7", "space_group": "P4/mmm", "property": "magnetic moments under pressure", "method": {"name": "r²SCAN, from cells of slightly less and more volume with the shape and atoms relaxed, at 0 K", "program": "dft", "known_error": "In our tests of r²SCAN on three strongly magnetic metals, the net moment's fall with pressure was within 12% of the measured one in two of them, but three times too small in YFe₂, and in 29 crystals whose d ln m/d ln V was 1 or more, another meta-GGA found no magnetic order in half, and typically differed by a factor of two in the rest."}, "notes": ["The remaining notes are on the crystal's structure and ground state.", "r²SCAN puts the magnetic metals Cr, Fe and Co too low in energy beside many of their compounds, so one that has been made can seem unstable, most of all where that element is among its competing phases.", "r²SCAN can give a metal moments that are too large, or that the real one lacks, and can choose the wrong order."], "values": {"log_moment_slope_with_log_volume": 1.94, "hydrostatic_bulk_modulus_GPa": 199}, "structure": {"cell": {"a": 4.968, "c": 3.489}, "sites": [["Cr", "1a", 0, 0, 0], ["Ni", "1c", 0.5, 0.5, 0], ["Ni", "2f", 0, 0.5, 0], ["Ni", "4k", 0.252, 0.252, 0.5]], "relaxed_in": "r²SCAN", "starting_structure": "a calculated one, made by putting other elements into a structure from the Materials Project or the Crystallography Open Database and relaxing it with the learned potential PET-OMat"}, "ground_state": {"method": "r²SCAN", "program": "dft", "energy_above_hull_meV_per_atom": 38, "magnetic_order": "ferrimagnetic"}, "notes_on_the_results": {"notes": ["With 2% less and more volume (steps of 0.02 in ln V), and the shape and atoms relaxed, in the same magnetic order, the pressure changes by +4.16 and −3.78 GPa, which is a bulk modulus of 199 GPa. Each 1% of volume changes a by 0.34% and c by 0.32%.", "The integral of the spin density's size, which is 0.90 μB per atom, changes by −3.98% when squeezed and by +3.77% when stretched, so d ln m/d ln V is 1.94. The net moment changes by −0.053 and +0.045 μB per formula unit."]}, "run_times": {"this_property": ["r²SCAN relaxation in a fixed cell, 5 runs (8 atoms, 980 k-points, spin-polarised): from 14 s (1 step) to 25 s (3 steps) on 16 vCPUs (AMD EPYC), summing to 93 s."]}}